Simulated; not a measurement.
{"material": "amorphous SiO₂/largely crystalline HfO₂ with an oxide layer of 50% Nb and 50% Tm", "family": "dipole layers between amorphous silica and largely crystalline hafnia", "design": {"dopant": "Tm", "codopant": "Nb", "share": 50}, "added_cations_1e14_per_cm2": {"Nb": 3.63, "Tm": 3.63}, "method": "Learned potentials made this structure. NEP89 quenched the two films, and PET-MAD relaxed them, and then, with every mass set to 25 u, melted the middle of the stack at 5000 K, held it at 3200 K for 4.5 ps, cooled it to 1400 K in 9 ps and then to 100 K, and relaxed it. r²SCAN in our DFT code at 500 eV (PAW, Γ point, dipole correction) then relaxed it for up to 12 steps, towards 0.12 eV/Å. Atoms tagged 0 stayed where the potentials put them, and those tagged 2 moved as one body. The undoped stacks' and crystalline oxides' values were calculated beforehand in our DFT code, with the same PAW files. A threshold shift is the vacuum step of a blank, which is the same stack with a layer of HfO₂, less this stack's. The learned potential is poor for open 4f shells, so it melted Lu in place of Tm, and only the DFT relaxation tells the two apart. There Tm is trivalent, with its 4f electrons held in the core, so their levels are left out of the gap.", "check_against_measurements": "This method missed its check: for six elements, differences between mean shifts were 0.32 V off, where 0.25 was allowed and predicting no change gives 0.44. That supports a large change's direction, and not its size. The other quantities are unchecked. No measured shift was compared for Nb. No measured shift was compared for Tm.", "limits": "There is no silicon channel, gate metal or fixed charge, and the layer was put at the interface by hand. The potentials have no explicit long-range electrostatics. PET-MAD's energies favour large dipoles more than r²SCAN's do, so it probably exaggerates differences between layers. The slab's free faces can set its gap. The melt's height is fixed by an assumed volume for each oxide, which the added thickness mostly repeats.", "note": "This is one small glass. Its step scatters from glass to glass by 0.6 to 1.2 V, depending on the layer, so only the mean of many is a prediction. A state's shares are as our DFT code divides it among the atoms, and another division would give other shares.", "caution": "Some of these results are doubtful; see the notes after them.", "zero_of_the_shifts": "The blank only adds HfO₂ to HfO₂, which should shift nothing, yet its vacuum step lies 0.26 ± 0.05 V from that of the stack with no layer, for an unknown cause. So the zero of these shifts is unsure by about that much, and those from the blank were mostly more negative than the measured ones. This layer's mean shift is negative from the blank and positive from the stack with no layer, so the calculation doesn't show which way it moves a threshold.", "threshold_shift_of_all_cells_V": {"mean": -0.153, "standard_error": 0.073, "cells": 128, "mean_from_the_stack_with_no_layer": 0.112}, "r2SCAN": {"vacuum_step_hafnia_less_silica_eV": -3.009, "slab_gap_eV": 2.299, "highest_filled_state_shares": {"O": 0.95, "Si": 0.04, "Hf": 0.0, "Nb": 0.0, "Tm": 0.01}, "lowest_empty_state_shares": {"O": 0.32, "Si": 0.0, "Hf": 0.09, "Nb": 0.59, "Tm": 0.0}, "threshold_shift_V": 2.058, "largest_force_left_eV_per_angstrom": 0.118, "dopants": {"Nb": {"effective_coordination_number": 4.25, "oxygen_bond_angstrom": 1.886, "share_of_its_oxygens_on_Si": 0.12, "share_of_its_oxygens_on_Hf": 0.53}, "Tm": {"effective_coordination_number": 5.13, "oxygen_bond_angstrom": 2.226, "share_of_its_oxygens_on_Si": 0.63, "share_of_its_oxygens_on_Hf": 0.26}}, "Si_O_Si_bridges": 42, "oxygens_on_one_Si": 12, "O_O_bonds": 0}, "structure_from_the_learned_potentials": {"cell_angstrom": [10.5, 10.5, 29.0], "elements": "O O O O Si O O Si O O O Si O O Si O O Si O O O O O O O O O O Si O Si O Si O O Si O Si O O O O Si O Si O O Si O O Si Si Si O O Si O O O O O Si Si O Si Si O Si Si Si O O O O O O O O O O Hf Hf Hf Hf Hf O Hf O O Hf Hf O O O O O O O O Hf O O O Hf Hf O Hf O O Hf Hf O Hf O O Hf O O O O O O Hf O O Hf Hf Hf O O Hf Hf Hf O Hf O O O O O O O O O O O O O O Nb Nb O O O O O Tm O Nb O Nb Tm Tm Tm O O O O", "tags": "010000101011000010001100101101100111011101101010101010001111111000110110212121212221211122121222221122121221111222212111122112112111222211111221111111111111111111111111", "positions_angstrom": [[1.927, 1.31, 7.402], [8.181, 9.434, 12.412], [3.949, 4.829, 5.631], [0.362, 1.265, 5.282], [1.901, 1.433, 5.77], [4.692, 8.739, 5.147], [4.774, 0.255, 14.29], [2.369, 4.428, 5.761], [1.79, 1.598, 15.603], [0.579, 6.617, 7.205], [0.579, 4.288, 11.691], [5.167, 7.891, 10.915], [9.398, 4.539, 6.982], [5.057, 4.369, 7.832], [8.849, 8.543, 5.827], [2.846, 0.21, 5.255], [3.767, 2.527, 13.923], [0.757, 1.27, 8.519], [10.086, 7.746, 5.106], [2.122, 8.178, 5.626], [0.034, 10.423, 11.503], [8.124, 6.694, 9.424], [7.41, 8.107, 5.194], [7.438, 3.297, 8.208], [6.583, 4.738, 10.108], [5.612, 6.641, 6.441], [4.552, 1.268, 11.779], [1.785, 8.508, 11.142], [5.364, 5.053, 6.401], [9.006, 3.003, 10.696], [0.109, 4.32, 13.234], [6.166, 9.104, 7.265], [8.04, 3.655, 6.73], [2.429, 4.219, 16.087], [0.019, 4.932, 9.292], [8.711, 8.151, 9.022], [9.86, 1.13, 7.714], [2.251, 2.054, 14.079], [1.876, 0.786, 13.154], [0.8, 2.5, 9.557], [2.357, 2.89, 5.208], [7.696, 9.227, 9.713], [7.498, 5.948, 10.716], [6.804, 4.389, 5.92], [0.468, 10.45, 13.05], [1.598, 4.3, 7.217], [5.302, 2.578, 9.684], [5.981, 8.136, 5.958], [6.962, 0.908, 10.886], [1.528, 5.65, 5.006], [5.408, 1.143, 10.4], [9.491, 1.085, 6.127], [6.081, 3.756, 8.941], [8.904, 10.156, 5.675], [3.611, 9.394, 7.453], [0.962, 7.053, 5.688], [9.243, 3.577, 13.719], [10.124, 8.365, 9.734], [6.356, 6.896, 11.43], [1.156, 10.386, 9.241], [9.84, 0.644, 14.017], [7.276, 9.821, 11.19], [5.01, 1.592, 13.321], [8.875, 8.168, 7.401], [4.966, 9.235, 8.344], [0.256, 5.11, 7.72], [3.961, 7.155, 11.68], [10.396, 3.642, 10.319], [3.306, 9.262, 5.854], [0.686, 9.39, 10.407], [5.002, 0.076, 9.254], [8.444, 2.309, 5.907], [2.54, 6.564, 23.932], [2.503, 0.311, 20.438], [2.536, 1.314, 23.934], [0.714, 5.245, 18.263], [6.038, 9.004, 23.99], [9.617, 2.654, 20.095], [4.285, 1.354, 21.98], [5.587, 4.429, 12.513], [9.539, 5.192, 22.46], [4.288, 2.607, 23.564], [0.79, 7.856, 23.562], [9.616, 3.908, 18.42], [7.787, 7.857, 23.562], [9.501, 0.114, 20.087], [0.851, 6.437, 19.841], [9.16, 9.801, 16.393], [7.788, 1.356, 21.979], [0.789, 2.606, 23.563], [9.224, 9.461, 18.261], [2.539, 9.004, 23.994], [2.55, 2.214, 18.87], [0.79, 4.078, 22.174], [0.784, 1.355, 21.978], [2.539, 3.755, 23.992], [9.537, 6.561, 23.932], [7.786, 6.606, 21.977], [0.087, 2.095, 17.828], [0.833, 5.569, 16.099], [6.037, 6.563, 23.932], [9.539, 3.752, 23.985], [9.862, 7.788, 19.423], [2.541, 10.442, 22.465], [1.95, 8.282, 17.246], [6.038, 1.314, 23.934], [6.038, 5.193, 22.461], [5.804, 2.794, 19.863], [9.568, 5.359, 20.325], [8.033, 6.688, 19.819], [4.156, 1.479, 19.92], [7.788, 9.329, 22.174], [6.038, 10.443, 22.464], [9.539, 9.001, 23.985], [6.039, 3.754, 23.989], [7.738, 1.606, 19.829], [4.286, 6.604, 21.975], [6.666, 8.626, 14.629], [2.997, 5.413, 13.232], [2.755, 6.658, 16.429], [6.091, 5.634, 20.246], [4.288, 4.077, 22.175], [4.288, 7.855, 23.562], [5.364, 8.831, 16.955], [9.861, 4.204, 16.364], [7.789, 2.607, 23.563], [2.484, 0.858, 17.278], [6.222, 4.238, 18.529], [4.288, 9.327, 22.175], [5.09, 8.367, 19.704], [0.693, 1.316, 19.733], [4.152, 6.624, 19.858], [9.54, 10.442, 22.462], [0.792, 9.329, 22.176], [2.539, 5.192, 22.462], [7.788, 4.079, 22.173], [5.991, 0.27, 20.324], [2.983, 9.663, 16.276], [7.535, 0.243, 18.337], [7.525, 8.302, 18.696], [7.93, 5.404, 18.319], [9.539, 1.31, 23.935], [0.787, 6.603, 21.978], [4.663, 5.735, 18.132], [0.282, 7.469, 16.63], [4.919, 7.944, 9.324], [7.787, 2.914, 18.261], [6.492, 2.074, 13.517], [5.706, 9.301, 11.482], [4.052, 5.04, 16.362], [4.711, 5.856, 13.086], [1.113, 3.205, 13.987], [0.448, 5.735, 14.036], [3.861, 7.935, 14.074], [0.52, 8.916, 13.665], [5.146, 3.604, 16.967], [10.084, 2.243, 15.458], [4.406, 0.456, 18.198], [5.914, 9.552, 18.555], [1.074, 10.168, 18.16], [4.964, 9.066, 15.017], [8.819, 9.176, 14.375], [2.007, 7.446, 12.872], [7.644, 3.385, 12.247], [8.383, 5.422, 11.905], [5.148, 5.706, 15.023], [2.406, 7.633, 19.109], [2.589, 5.416, 20.398]]}, "structure_after_r2SCAN": {"cell_angstrom": [10.5, 10.5, 29.0], "elements": "O O O O Si O O Si O O O Si O O Si O O Si O O O O O O O O O O Si O Si O Si O O Si O Si O O O O Si O Si O O Si O O Si Si Si O O Si O O O O O Si Si O Si Si O Si Si Si O O O O O O O O O O Hf Hf Hf Hf Hf O Hf O O Hf Hf O O O O O O O O Hf O O O Hf Hf O Hf O O Hf Hf O Hf O O Hf O O O O O O Hf O O Hf Hf Hf O O Hf Hf Hf O Hf O O O O O O O O O O O O O O Nb Nb O O O O O Tm O Nb O Nb Tm Tm Tm O O O O", "tags": "010000101011000010001100101101100111011101101010101010001111111000110110212121212221211122121222221122121221111222212111122112112111222211111221111111111111111111111111", "positions_angstrom": [[1.927, 1.31, 7.402], [8.144, 9.386, 12.453], [3.949, 4.829, 5.631], [0.362, 1.265, 5.282], [1.901, 1.433, 5.77], [4.692, 8.739, 5.147], [4.83, 0.018, 14.206], [2.369, 4.428, 5.761], [1.696, 1.429, 15.623], [0.579, 6.617, 7.205], [0.57, 4.199, 11.662], [5.164, 7.829, 10.907], [9.398, 4.539, 6.982], [5.057, 4.369, 7.832], [8.849, 8.543, 5.827], [2.846, 0.21, 5.255], [3.736, 2.28, 14.01], [0.757, 1.27, 8.519], [10.086, 7.746, 5.106], [2.122, 8.178, 5.626], [0.038, 10.308, 11.51], [8.111, 6.676, 9.449], [7.41, 8.107, 5.194], [7.438, 3.297, 8.208], [6.562, 4.708, 10.11], [5.612, 6.641, 6.441], [4.527, 1.209, 11.779], [1.807, 8.447, 11.074], [5.364, 5.053, 6.401], [8.998, 2.958, 10.615], [0.096, 4.083, 13.187], [6.166, 9.104, 7.265], [8.04, 3.655, 6.73], [2.298, 4.045, 16.007], [0.02, 4.93, 9.295], [8.707, 8.125, 9.018], [9.86, 1.13, 7.714], [2.217, 1.795, 14.09], [1.917, 0.462, 13.234], [0.839, 2.49, 9.557], [2.357, 2.89, 5.208], [7.72, 9.213, 9.741], [7.492, 5.895, 10.723], [6.804, 4.389, 5.92], [0.476, 10.194, 13.045], [1.598, 4.3, 7.217], [5.319, 2.559, 9.699], [5.981, 8.136, 5.958], [6.947, 0.88, 10.934], [1.528, 5.65, 5.006], [5.398, 1.125, 10.406], [9.491, 1.085, 6.127], [6.075, 3.74, 8.928], [8.904, 10.156, 5.675], [3.611, 9.394, 7.453], [0.962, 7.053, 5.688], [9.221, 3.348, 13.654], [10.133, 8.303, 9.715], [6.335, 6.821, 11.451], [1.139, 10.373, 9.23], [9.876, 0.37, 14.048], [7.263, 9.778, 11.209], [5.001, 1.429, 13.333], [8.875, 8.168, 7.401], [4.966, 9.235, 8.344], [0.256, 5.11, 7.72], [3.948, 7.078, 11.644], [10.39, 3.61, 10.269], [3.306, 9.262, 5.854], [0.696, 9.336, 10.36], [5.014, 0.059, 9.266], [8.444, 2.309, 5.907], [2.4, 6.492, 23.9], [2.374, 0.214, 20.409], [2.396, 1.242, 23.903], [0.555, 5.122, 18.226], [5.898, 8.932, 23.959], [9.5, 2.575, 20.068], [4.145, 1.282, 21.949], [5.606, 4.304, 12.52], [9.399, 5.12, 22.429], [4.148, 2.535, 23.533], [0.649, 7.784, 23.531], [9.463, 3.782, 18.342], [7.647, 7.784, 23.53], [9.371, 0.022, 20.095], [0.711, 6.314, 19.795], [8.979, 9.666, 16.372], [7.647, 1.284, 21.948], [0.648, 2.534, 23.532], [9.111, 9.388, 18.244], [2.399, 8.932, 23.962], [2.4, 2.075, 18.816], [0.65, 4.006, 22.143], [0.644, 1.283, 21.947], [2.399, 3.683, 23.96], [9.397, 6.488, 23.901], [7.645, 6.534, 21.946], [-0.122, 1.919, 17.807], [0.718, 5.39, 16.046], [5.896, 6.491, 23.901], [9.398, 3.68, 23.954], [9.754, 7.665, 19.303], [2.401, 10.37, 22.434], [1.769, 8.113, 17.148], [5.898, 1.242, 23.903], [5.898, 5.121, 22.43], [5.651, 2.716, 19.867], [9.422, 5.279, 20.311], [7.898, 6.583, 19.766], [4.023, 1.393, 19.88], [7.648, 9.257, 22.143], [5.898, 10.371, 22.433], [9.399, 8.928, 23.954], [5.899, 3.682, 23.958], [7.599, 1.519, 19.809], [4.146, 6.532, 21.944], [6.591, 8.259, 14.528], [3.005, 5.214, 13.076], [2.623, 6.474, 16.444], [5.959, 5.555, 20.221], [4.148, 4.005, 22.143], [4.148, 7.783, 23.531], [5.381, 8.771, 16.876], [9.756, 4.02, 16.318], [7.649, 2.535, 23.531], [2.399, 0.65, 17.261], [6.071, 4.147, 18.515], [4.148, 9.255, 22.144], [4.884, 8.294, 19.614], [0.553, 1.228, 19.686], [4.0, 6.536, 19.797], [9.4, 10.37, 22.431], [0.652, 9.257, 22.144], [2.399, 5.12, 22.43], [7.648, 4.007, 22.142], [5.856, 0.181, 20.304], [2.9, 9.472, 16.272], [7.416, 0.173, 18.321], [7.401, 8.244, 18.751], [7.788, 5.319, 18.267], [9.398, 1.238, 23.904], [0.647, 6.531, 21.946], [4.526, 5.622, 18.104], [0.133, 7.316, 16.425], [4.932, 7.932, 9.318], [7.628, 2.826, 18.266], [6.462, 1.966, 13.549], [5.704, 9.234, 11.493], [3.91, 4.877, 16.326], [4.704, 5.729, 13.03], [1.072, 2.913, 13.871], [0.43, 5.474, 14.014], [3.731, 7.739, 14.066], [0.467, 8.635, 13.583], [4.976, 3.447, 17.008], [9.969, 2.026, 15.397], [4.31, 0.36, 18.165], [5.796, 9.471, 18.508], [0.923, 10.008, 18.107], [4.932, 8.828, 14.93], [8.799, 8.899, 14.364], [1.949, 7.206, 12.698], [7.604, 3.241, 12.165], [8.364, 5.324, 11.905], [5.017, 5.543, 15.018], [2.243, 7.495, 19.03], [2.449, 5.316, 20.372]]}, "notes_on_the_results": {"known_limit": "Where our DFT code holds a lanthanide's 4f shell in the core, it uses pslibrary's PAW files with an added f projector. That projector was set by agreement with VASP, so a repeat in VASP isn't wholly independent. "}, "run_times": ["melt and quench of 2 cells with the learned potential PET-MAD, 64 runs (168 atoms): 2,195 to 6,364 s each on 4 vCPUs (AMD EPYC, Intel Xeon).", "r²SCAN relaxation in our DFT code, 128 runs (168 atoms): 156 to 834 s each on 16 vCPUs (AMD EPYC, Intel Xeon).", "HSE06 single point in our DFT code, 4 runs (168 atoms): 662 to 961 s each on 16 vCPUs (AMD EPYC)."]}